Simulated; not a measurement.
{"material": "amorphous SiO₂/largely crystalline HfO₂ with an oxide layer of 75% Ca and 25% V", "family": "dipole layers between amorphous silica and largely crystalline hafnia", "design": {"dopant": "Ca", "codopant": "V", "share": 25}, "added_cations_1e14_per_cm2": {"Ca": 5.44, "V": 1.81}, "method": "Learned potentials made this structure. NEP89 quenched the two films, and PET-MAD relaxed them, and then, with every mass set to 25 u, melted the middle of the stack at 5000 K, held it at 3200 K for 4.5 ps, cooled it to 1400 K in 9 ps and then to 100 K, and relaxed it. r²SCAN at 500 eV (PAW, Γ point, dipole correction) then relaxed it for up to 12 steps, towards 0.12 eV/Å. Atoms tagged 0 stayed where the potentials put them, and those tagged 2 moved as one body. The undoped stacks' and crystalline oxides' values were calculated beforehand in the DFT code, with the same PAW files. A threshold shift is the vacuum step of a blank, which is the same stack with a layer of HfO₂, less this stack's.", "check_against_measurements": "This method missed its check: for six elements, differences between mean shifts were 0.32 V off, where 0.25 was allowed and predicting no change gives 0.44. That supports a large change's direction, and not its size. The other quantities are unchecked. No measured shift was compared for Ca. No measured shift was compared for V.", "limits": "There is no silicon channel, gate metal or fixed charge, and the layer was put at the interface by hand. The potentials have no explicit long-range electrostatics. PET-MAD's energies favour large dipoles more than r²SCAN's do, so it probably exaggerates differences between layers. The slab's free faces can set its gap. The melt's height is fixed by an assumed volume for each oxide, which the added thickness mostly repeats.", "note": "This is one small glass. Its step scatters from glass to glass by 0.6 to 1.2 V, depending on the layer, so only the mean of many is a prediction. A state's shares are as the DFT code divides it among the atoms, and another division would give other shares.", "zero_of_the_shifts": "The blank only adds HfO₂ to HfO₂, which should shift nothing, yet its vacuum step lies 0.26 ± 0.05 V from that of the stack with no layer, for an unknown cause. So the zero of these shifts is unsure by about that much, and those from the blank were mostly more negative than the measured ones.", "threshold_shift_of_all_cells_V": {"mean": -0.585, "standard_error": 0.078, "cells": 127, "mean_from_the_stack_with_no_layer": -0.326}, "r2SCAN": {"vacuum_step_hafnia_less_silica_eV": -0.086, "slab_gap_eV": 2.305, "highest_filled_state_shares": {"O": 0.95, "Si": 0.0, "Hf": 0.05, "V": 0.0, "Ca": 0.0}, "lowest_empty_state_shares": {"O": 0.27, "Si": 0.01, "Hf": 0.01, "V": 0.7, "Ca": 0.01}, "threshold_shift_V": -1.203, "largest_force_left_eV_per_angstrom": 0.064, "dopants": {"Ca": {"effective_coordination_number": 4.6, "oxygen_bond_angstrom": 2.311, "share_of_its_oxygens_on_Si": 0.71, "share_of_its_oxygens_on_Hf": 0.33}, "V": {"effective_coordination_number": 3.57, "oxygen_bond_angstrom": 1.697, "share_of_its_oxygens_on_Si": 0.38, "share_of_its_oxygens_on_Hf": 0.5}}, "Si_O_Si_bridges": 41, "oxygens_on_one_Si": 15, "O_O_bonds": 0}, "structure_from_the_learned_potentials": {"cell_angstrom": [10.5, 10.5, 29.0], "elements": "O O O Si O Si Si Si Si O O O Si O O Si O O Si O Si O O Si O Si O Si O Si O O O O O Si O O Si O Si O O O O O O Si O O O O O O O Si O Si Si Si Si O Si O O O O O Si O O O O Hf O Hf Hf O O O O O O O O O Hf Hf O O O Hf O Hf O O O O Hf O Hf O O O Hf O Hf Hf O O O O Hf Hf Hf O Hf Hf O Hf O O O Hf Hf Hf O O O Hf O Hf O O O O O O O O Hf O O O V O V O Ca Ca O O O O Ca Ca Ca O O Ca O O O", "tags": "1010011110010111110000110000100011111101010100100001000111101011010101002212212212222111212111222221221121112122122111121111221212211121211112221111111111111111111", "positions_angstrom": [[1.84, 7.094, 10.878], [8.64, 5.703, 7.693], [2.265, 9.802, 9.411], [5.654, 4.928, 6.883], [6.681, 10.021, 8.992], [5.369, 0.354, 8.724], [9.279, 5.466, 12.678], [0.868, 5.952, 10.338], [2.362, 3.364, 9.692], [6.353, 4.644, 8.329], [8.553, 8.902, 7.574], [3.5, 5.467, 16.031], [1.719, 0.686, 8.674], [8.991, 1.965, 10.696], [8.263, 6.512, 13.259], [9.299, 0.464, 11.301], [2.084, 10.199, 13.875], [0.3, 0.232, 11.804], [2.967, 1.622, 6.104], [2.766, 3.223, 5.793], [8.082, 9.222, 9.072], [2.188, 3.916, 8.162], [7.315, 7.978, 10.037], [9.089, 9.699, 16.143], [8.873, 7.211, 5.545], [7.969, 4.474, 8.539], [9.904, 9.843, 5.533], [2.728, 4.519, 6.747], [8.583, 3.95, 12.478], [0.227, 0.651, 6.074], [0.451, 7.987, 6.915], [4.494, 1.259, 5.611], [6.498, 2.865, 10.95], [9.162, 9.93, 9.998], [8.363, 4.42, 10.048], [3.496, 8.763, 8.874], [1.623, 1.904, 9.762], [3.354, 7.844, 12.964], [8.563, 2.838, 6.152], [9.559, 9.794, 17.747], [8.208, 5.837, 6.122], [4.784, 0.905, 10.123], [2.876, 1.287, 7.699], [4.774, 1.868, 12.592], [8.455, 3.114, 7.765], [5.592, 3.574, 6.017], [10.061, 5.92, 11.295], [9.53, 8.482, 6.361], [0.432, 0.506, 7.69], [6.58, 5.996, 6.074], [1.726, 0.815, 5.412], [4.51, 8.218, 10.04], [4.114, 5.325, 7.008], [0.811, 6.047, 8.701], [7.326, 1.817, 5.736], [5.938, 7.99, 10.936], [5.183, 7.134, 14.706], [4.887, 8.121, 13.314], [4.102, 6.942, 15.986], [1.43, 6.865, 7.449], [4.972, 2.243, 11.078], [1.761, 5.754, 6.298], [8.079, 3.226, 11.112], [1.658, 4.503, 10.638], [8.563, 4.352, 5.466], [5.505, 6.774, 11.957], [5.712, 1.647, 7.85], [4.41, 9.749, 7.979], [5.797, 2.002, 6.279], [8.347, 0.338, 12.594], [2.737, 7.598, 8.079], [9.898, 2.016, 5.77], [8.288, 3.015, 21.774], [9.762, 10.014, 23.159], [0.915, 4.835, 16.387], [9.764, 3.014, 23.159], [1.924, 8.264, 22.056], [6.92, 8.199, 19.932], [0.558, 4.762, 23.527], [3.038, 6.514, 21.771], [8.098, 8.407, 16.203], [5.759, 6.516, 21.577], [8.617, 1.266, 23.587], [3.365, 4.764, 23.585], [8.286, 6.518, 21.775], [4.768, 9.579, 14.356], [5.497, 3.084, 19.364], [3.036, 8.4, 18.374], [0.557, 8.265, 23.53], [8.62, 4.746, 16.017], [5.758, 10.015, 21.578], [5.598, 10.069, 19.492], [4.344, 4.974, 19.173], [0.392, 6.493, 19.443], [0.511, 3.014, 21.571], [5.806, 1.264, 23.534], [3.04, 3.015, 21.771], [8.617, 8.267, 23.588], [4.512, 3.013, 23.161], [4.106, 2.947, 17.791], [7.175, 1.266, 22.063], [3.364, 1.265, 23.584], [2.932, 8.192, 15.912], [9.619, 1.166, 19.558], [7.176, 4.766, 22.061], [9.437, 2.976, 17.868], [5.6, 6.532, 19.399], [0.311, 9.981, 19.47], [0.508, 10.013, 21.572], [6.869, 4.766, 19.884], [0.509, 6.515, 21.572], [8.618, 4.767, 23.587], [8.208, 8.17, 18.33], [7.173, 8.266, 22.064], [1.927, 4.763, 22.056], [9.653, 4.778, 19.647], [2.754, 4.556, 17.818], [3.002, 1.228, 18.226], [1.684, 8.277, 19.96], [4.508, 10.014, 23.162], [9.675, 8.247, 19.758], [7.067, 6.426, 17.924], [1.667, 4.704, 19.752], [8.288, 4.7, 18.162], [1.926, 1.265, 22.055], [9.762, 6.515, 23.159], [9.631, 6.618, 17.813], [5.806, 4.764, 23.531], [1.638, 2.82, 17.911], [4.509, 6.513, 23.162], [5.761, 3.014, 21.577], [8.154, 1.322, 18.111], [10.417, 2.689, 14.978], [1.718, 9.967, 18.013], [3.364, 8.264, 23.583], [5.848, 9.062, 12.238], [0.557, 1.266, 23.527], [4.405, 1.329, 19.716], [1.908, 6.66, 17.996], [6.909, 1.348, 19.874], [0.29, 2.96, 19.417], [3.036, 10.015, 21.772], [8.286, 10.016, 21.775], [5.805, 8.264, 23.536], [3.174, 9.9, 15.065], [8.412, 0.661, 15.95], [10.202, 4.254, 15.37], [6.936, 3.03, 17.923], [10.353, 0.684, 13.993], [0.647, 7.196, 16.035], [4.413, 8.221, 19.814], [3.144, 0.745, 16.008], [3.867, 3.323, 10.388], [4.245, 10.034, 17.99], [3.444, 5.872, 11.846], [6.352, 0.57, 13.49], [1.892, 9.18, 11.777], [1.669, 1.234, 19.915], [10.348, 9.299, 15.242], [7.402, 6.536, 15.237], [7.067, 10.003, 18.138], [10.438, 5.253, 13.882], [4.672, 7.271, 17.471]]}, "structure_after_r2SCAN": {"cell_angstrom": [10.5, 10.5, 29.0], "elements": "O O O Si O Si Si Si Si O O O Si O O Si O O Si O Si O O Si O Si O Si O Si O O O O O Si O O Si O Si O O O O O O Si O O O O O O O Si O Si Si Si Si O Si O O O O O Si O O O O Hf O Hf Hf O O O O O O O O O Hf Hf O O O Hf O Hf O O O O Hf O Hf O O O Hf O Hf Hf O O O O Hf Hf Hf O Hf Hf O Hf O O O Hf Hf Hf O O O Hf O Hf O O O O O O O O Hf O O O V O V O Ca Ca O O O O Ca Ca Ca O O Ca O O O", "tags": "1010011110010111110000110000100011111101010100100001000111101011010101002212212212222111212111222221221121112122122111121111221212211121211112221111111111111111111", "positions_angstrom": [[1.898, 7.036, 10.859], [8.64, 5.703, 7.693], [2.292, 9.797, 9.374], [5.654, 4.928, 6.883], [6.681, 10.021, 8.992], [5.368, 0.346, 8.712], [9.307, 5.457, 12.602], [0.903, 5.922, 10.323], [2.387, 3.341, 9.689], [6.353, 4.644, 8.329], [8.553, 8.902, 7.574], [3.611, 5.33, 15.726], [1.719, 0.686, 8.674], [9.047, 1.97, 10.624], [8.26, 6.489, 13.135], [9.372, 0.474, 11.226], [2.21, 10.119, 13.735], [0.386, 0.222, 11.671], [2.967, 1.622, 6.104], [2.766, 3.223, 5.793], [8.082, 9.222, 9.072], [2.188, 3.916, 8.162], [7.364, 7.932, 9.935], [9.231, 9.516, 15.859], [8.873, 7.211, 5.545], [7.969, 4.474, 8.539], [9.904, 9.843, 5.533], [2.728, 4.519, 6.747], [8.643, 3.918, 12.445], [0.227, 0.651, 6.074], [0.451, 7.987, 6.915], [4.494, 1.259, 5.611], [6.536, 2.809, 10.914], [9.181, 9.929, 9.955], [8.351, 4.419, 10.045], [3.522, 8.768, 8.829], [1.627, 1.897, 9.757], [3.452, 7.799, 12.847], [8.563, 2.838, 6.152], [9.732, 9.627, 17.447], [8.208, 5.837, 6.122], [4.771, 0.876, 10.108], [2.876, 1.287, 7.699], [4.862, 1.798, 12.591], [8.455, 3.114, 7.765], [5.592, 3.574, 6.017], [10.068, 5.903, 11.214], [9.53, 8.482, 6.361], [0.432, 0.506, 7.69], [6.58, 5.996, 6.074], [1.726, 0.815, 5.412], [4.562, 8.209, 9.952], [4.114, 5.325, 7.008], [0.811, 6.047, 8.701], [7.326, 1.817, 5.736], [5.988, 7.936, 10.828], [5.309, 7.032, 14.499], [4.991, 8.068, 13.178], [4.213, 6.803, 15.742], [1.43, 6.865, 7.449], [5.007, 2.193, 11.08], [1.761, 5.754, 6.298], [8.11, 3.198, 11.087], [1.681, 4.474, 10.628], [8.563, 4.352, 5.466], [5.562, 6.699, 11.796], [5.712, 1.647, 7.85], [4.424, 9.758, 7.925], [5.797, 2.002, 6.279], [8.441, 0.337, 12.524], [2.737, 7.598, 8.079], [9.898, 2.016, 5.77], [8.481, 2.844, 21.478], [9.955, 9.843, 22.862], [1.046, 4.682, 16.187], [9.956, 2.843, 22.862], [2.117, 8.093, 21.759], [7.101, 8.026, 19.635], [0.75, 4.591, 23.23], [3.23, 6.343, 21.475], [8.235, 8.242, 15.94], [5.951, 6.345, 21.281], [8.809, 1.094, 23.291], [3.558, 4.593, 23.289], [8.479, 6.346, 21.479], [4.89, 9.488, 14.239], [5.684, 2.915, 19.079], [3.207, 8.246, 18.101], [0.75, 8.094, 23.233], [8.73, 4.559, 15.777], [5.95, 9.843, 21.281], [5.775, 9.897, 19.2], [4.531, 4.803, 18.9], [0.574, 6.332, 19.153], [0.704, 2.842, 21.274], [5.999, 1.093, 23.238], [3.233, 2.843, 21.474], [8.81, 8.095, 23.291], [4.704, 2.842, 22.865], [4.297, 2.792, 17.511], [7.368, 1.094, 21.766], [3.557, 1.094, 23.288], [3.071, 8.067, 15.702], [9.803, 0.991, 19.269], [7.369, 4.594, 21.765], [9.618, 2.807, 17.587], [5.771, 6.369, 19.12], [0.495, 9.816, 19.18], [0.701, 9.842, 21.276], [7.058, 4.588, 19.591], [0.702, 6.344, 21.276], [8.811, 4.596, 23.29], [8.391, 7.999, 18.062], [7.366, 8.095, 21.768], [2.12, 4.592, 21.759], [9.846, 4.613, 19.366], [2.936, 4.393, 17.557], [3.189, 1.081, 17.962], [1.863, 8.123, 19.663], [4.701, 9.843, 22.866], [9.856, 8.091, 19.476], [7.244, 6.252, 17.639], [1.857, 4.54, 19.45], [8.454, 4.516, 17.92], [2.118, 1.094, 21.758], [9.955, 6.344, 22.862], [9.808, 6.463, 17.531], [5.999, 4.593, 23.235], [1.824, 2.664, 17.627], [4.702, 6.342, 22.865], [5.954, 2.842, 21.28], [8.338, 1.148, 17.847], [10.6, 2.621, 14.66], [1.894, 9.814, 17.704], [3.557, 8.093, 23.287], [5.951, 9.002, 12.119], [0.75, 1.094, 23.23], [4.598, 1.158, 19.43], [2.088, 6.501, 17.72], [7.101, 1.184, 19.578], [0.477, 2.792, 19.132], [3.229, 9.844, 21.475], [8.478, 9.844, 21.478], [5.998, 8.093, 23.24], [3.294, 9.828, 14.93], [8.564, 0.482, 15.644], [10.331, 4.143, 15.166], [7.11, 2.848, 17.628], [10.493, 0.596, 13.864], [0.801, 7.034, 15.753], [4.594, 8.063, 19.53], [3.298, 0.729, 15.778], [3.888, 3.282, 10.398], [4.425, 9.869, 17.685], [3.513, 5.794, 11.804], [6.492, 0.528, 13.512], [1.933, 9.109, 11.706], [1.85, 1.068, 19.621], [10.49, 9.115, 14.956], [7.447, 6.355, 15.127], [7.248, 9.837, 17.856], [10.514, 5.292, 13.765], [4.831, 7.076, 17.21]]}, "run_times": ["melt and quench of 2 cells with the learned potential PET-MAD, 64 runs (163 atoms): 2,409 to 5,309 s each on 4 vCPUs (AMD EPYC, Intel Xeon).", "r²SCAN relaxation, 127 runs (163 atoms): 123 to 1,104 s each on 16 vCPUs (AMD EPYC, Intel Xeon).", "HSE06 single point, 4 runs (163 atoms): 705 to 958 s each on 16 vCPUs (AMD EPYC, Intel Xeon)."]}